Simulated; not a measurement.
{"formula": "Li2SO4·H2O", "space_group": "P2_1", "property": "large polarons", "method": {"name": "r²SCAN, by Fröhlich's model and Feynman's solution of it, from the band masses, the Born charges and the vibrations at Γ", "program": "dft", "known_error": "In our tests on six simple semiconductors and halides, the electrons' coupling lay within 20% of the value that follows from measurements in five (listed by Devreese, arXiv:cond-mat/0004497) and was half of it in CuCl (whose measured phonon we took from memory), and holes, edges of d or f bands and compounds of Pb, Bi or Po weren't tested."}, "notes": ["Masses are in electron masses, at the polar phonons' energy from each band edge, and α is the Fröhlich coupling. The model leaves out short-range forces, which can trap a carrier whatever its α.", "The remaining notes are on the crystal's structure and ground state.", "The gap in r²SCAN is typically 20 to 30% too narrow, by our tests."], "caution": "Some of these results are doubtful; see the notes after them.", "structure": {"cell": {"a": 5.457, "b": 4.822, "c": 8.134, "beta": 107.04}, "sites": [["Li", "2a", 0.0593, 0, 0.3953], ["Li", "2a", 0.1958, 0.51, 0.0067], ["H", "2a", 0.4714, 0.8897, 0.3152], ["H", "2a", 0.4926, 0.633, 0.5489], ["S", "2a", 0.2088, 0.0125, 0.7918], ["O", "2a", 0.0649, 0.1243, 0.6209], ["O", "2a", 0.1025, 0.1336, 0.9241], ["O", "2a", 0.1759, 0.707, 0.7899], ["O", "2a", 0.4136, 0.9631, 0.4088], ["O", "2a", 0.481, 0.0868, 0.8289]], "relaxed_in": "r²SCAN", "starting_structure": "a measured one from the Crystallography Open Database"}, "values": {"electron_frohlich_coupling": 3.11, "electron_polaron_binding_meV": 221, "electron_polaron_mass_m_e": 1.2, "hole_frohlich_coupling": 16.7, "hole_polaron_binding_meV": null, "hole_polaron_mass_m_e": null, "mean_longitudinal_polar_phonon_meV": 68}, "ground_state": {"method": "r²SCAN", "program": "dft", "energy_above_hull_meV_per_atom": 0, "magnetic_order": "none"}, "notes_on_the_results": {"notes": ["ε∞ is 2.19 and ε₀ is 5.25, and 1/ε∞ − 1/ε₀, as a mean over directions, is 0.261. The longitudinal polar modes that screen most lie between 22 and 149 meV. One mean stands for them only roughly.", "Electrons, at Γ: the conductivity mass is 0.62, and α uses ⟨√m⟩² = 0.62. Summed over the polar modes, α is 3.11, and with a mean phonon of 68 meV the length √(ħ/2mω) is 9.5 Å. The polaron is bound by 221 meV, and its mass is 1.2.", "Holes, at Γ: the conductivity mass is 14, and α uses ⟨√m⟩² = 17. Summed over the polar modes, α is 16.71, and with a mean phonon of 67 meV the length √(ħ/2mω) is 1.8 Å. The polaron is bound by 2170 meV, and its mass is 27000. By direction and band, the masses run from about 10 to 52 or more, so one mass stands for them only roughly. The polaron's binding and mass count as no value, since so strongly coupled a carrier may well trap itself and hop, which a large polaron's model doesn't describe."]}, "run_times": {"this_property": ["r²SCAN DFPT Γ-point phonons, permittivity and Born charges with their ground state (20 atoms, 48 k-points, further k-points of its own for the field's response): 35 s on 16 vCPUs (Intel Xeon).", "r²SCAN single point with band energies (20 atoms, 48 k-points, bands at 105 k-points): 12 s on 16 vCPUs (AMD EPYC).", "Together these used 13 vCPU-minutes."]}}